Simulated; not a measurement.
{"formula": "Rb3LaBi2S6", "space_group": "C2/m", "property": "band gap under pressure", "method": {"name": "r²SCAN+rVV10, from cells of slightly less and more volume with the shape and atoms relaxed, at 0 K", "program": "dft", "known_error": "In our tests of r²SCAN on nine mostly stiff crystals without moments, the gap's dE/d ln V was on average 1.0 eV from the measured one and its dE/dP 7 meV per GPa, though a soft crystal's error per GPa can be many times that."}, "notes": ["The slopes leave out spin–orbit coupling, which can change them.", "The remaining notes are on the crystal's structure and ground state.", "Without spin–orbit coupling, the gap in r²SCAN+rVV10 of a compound of Pb, Bi or Po can be far wider than the real one, as it is in PbTe and Bi₂Te₃.", "With spin–orbit coupling a gap in r²SCAN+rVV10 is usually too narrow, so it needn't be nearer the real one than the gap without."], "structure": {"cell": {"a": 7.254, "b": 12.572, "c": 8.007, "beta": 107.61}, "sites": [["Rb", "2a", 0, 0, 0], ["Rb", "4g", 0, 0.333, 0], ["La", "2d", 0, 0.5, 0.5], ["Bi", "4h", 0, 0.1666, 0.5], ["S", "4i", 0.2289, 0, 0.7024], ["S", "8j", 0.2366, 0.3307, 0.7023]], "relaxed_in": "r²SCAN+rVV10", "starting_structure": "a calculated one from the Alexandria database"}, "values": {"gap_slope_with_pressure_meV_per_GPa": 41.9, "gap_slope_with_log_volume_eV": -1.83, "least_direct_gap_slope_with_log_volume_eV": -1.86, "hydrostatic_bulk_modulus_GPa": 43.6}, "ground_state": {"method": "r²SCAN+rVV10", "program": "dft", "energy_above_hull_meV_per_atom": 0, "band_gap_eV": 2.57, "band_gap_with_spin_orbit_eV": 1.98, "magnetic_order": "none"}, "notes_on_the_results": {"notes": ["With 2% less and more volume (steps of 0.02 in ln V), and the shape and atoms relaxed, the pressure changes by +0.91 and −0.83 GPa, which is a bulk modulus of 43.6 GPa. Each 1% of volume changes a by 0.31%, b by 0.31% and c by 0.37%, and the angles too.", "The r²SCAN+rVV10 gap changes by +36 meV when squeezed and by −37 meV when stretched, so dE/d ln V is −1.83 eV and dE/dP is 41.9 meV per GPa.", "The least direct gap changes by +37 meV when squeezed and by −38 meV when stretched, so its dE/d ln V is −1.86 eV and its dE/dP is 42.7 meV per GPa."]}, "run_times": {"this_property": ["r²SCAN+rVV10 relaxation in a fixed cell, 7 runs (12 atoms, 108 k-points): from 9 s (1 step) to 23 s (3 steps) on 16 vCPUs (Intel Xeon), summing to 2.1 min.", "r²SCAN+rVV10 single point with band energies, 2 runs (12 atoms, 30 k-points, bands at 25 k-points): 35 to 37 s each on 4 vCPUs (Intel Xeon).", "r²SCAN+rVV10 single point with band energies (12 atoms, 30 k-points, bands at 25 k-points): 7 s on 16 vCPUs (Intel Xeon).", "Together these used 40 vCPU-minutes."]}}